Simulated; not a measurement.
{"formula": "BaYIO6", "space_group": "P312", "property": "band gap", "method": {"name": "HSE06, without phonons or spin–orbit coupling, but for the values that name the coupling", "program": "dft", "known_error": "In our tests on crystals other than halides to which it gave 4 to 6 eV, HSE06 missed 14 measured band gaps by 0.4 eV on average, nearly always too narrow, and 28 edges of absorption by as much, either way."}, "notes": ["The change that spin–orbit coupling makes to the gap is from HSE06 made self-consistent with it."], "structure": {"cell": {"a": 5.628, "c": 5.533}, "sites": [["Ba", "1a", 0, 0, 0], ["Y", "1d", "1/3", "2/3", 0.5], ["I", "1f", "2/3", "1/3", 0.5], ["O", "6l", 0.4017, 0.0488, 0.6952]], "relaxed_in": "r²SCAN", "starting_structure": "a calculated one from the Alexandria database"}, "values": {"band_gap_eV": 4.17, "gap_type": "direct", "valence_top_at": "Γ", "conduction_bottom_at": "Γ", "least_direct_gap_eV": 4.17, "band_gap_with_spin_orbit_eV": 4.17, "least_direct_gap_with_spin_orbit_eV": 4.17}, "ground_state": {"method": "r²SCAN", "program": "dft", "energy_above_hull_meV_per_atom": 28, "band_gap_eV": 3.03, "band_gap_with_spin_orbit_eV": 3.03, "magnetic_order": "none"}, "run_times": {"this_property": ["HSE06 single point, 2 runs (9 atoms): 9 s (3×3×3 k-mesh) and 13 s (4×4×4 k-mesh) on 16 vCPUs (Intel Xeon).", "HSE06+SOC single point (9 atoms, 3×3×3 k-mesh): 38 s on 16 vCPUs (Intel Xeon).", "Together these used 16 vCPU-minutes."]}}